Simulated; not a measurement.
{"formula": "Bi2SiO5", "space_group": "C2/c", "property": "orbital make-up of the electronic states", "method": {"name": "r²SCAN, with Löwdin's projections of the states", "program": "our DFT code", "known_error": "In our tests on 61 crystals, our DFT code and VASP agreed within 0.05 eV on a centre and 1 point on a share nine times in ten, but another choice of orbitals often changes a share by 10 to 60% of itself, and typically moves a centre by 0.1 eV, or by 0.3 for an early metal's d and 0.7 for a metal's p."}, "notes": ["Our DFT code projects the states on free atoms' orbitals, made orthogonal by Löwdin's method, and our own script averages over energy, so counts and shares are approximate.", "A shell's centre is the mean energy of the middle 80% of its filled states, over all its element's atoms, and its marks are the means around their 10% and 90% points. Its count includes its share of the bonds, so a formally empty shell has one too.", "What a shell has below the lowest energy that is counted, as in the 2s bands of N, O and F, is left out, so its count can be short.", "Energies are from the valence-band top, and states are counted down to −12 eV, or −17 for Bi 6s. A shell may have gaps between its marks, so its centre is a mean and needn't be a level. Weight in a distant band can pull a mark far out, and the centre too.", "The shares of the highest filled and the lowest empty state are means over any states that are degenerate with them. Those within 0.3 eV can differ, since a flatter band nearby can outweigh that state.", "The rest of the states lies in shells that aren't named, such as most elements' outer s, or in no orbital, as between the atoms.", "These states are calculated without spin–orbit coupling, which would split Bi 6p.", "The remaining notes are on the crystal's structure and ground state.", "With spin–orbit coupling a gap in r²SCAN is usually too narrow, so it needn't be nearer the real one than the gap without."], "caution": "The crystal's structure or ground state is in some doubt; see the notes after the results.", "values": {"filled_shells": {"Bi 6s": {"electrons_per_atom": 1.8, "centre_eV": -7.98, "lower_mark_eV": -10.0, "upper_mark_eV": -0.6}, "Bi 6p": {"electrons_per_atom": 1.2, "centre_eV": -3.87, "lower_mark_eV": -5.7, "upper_mark_eV": -1.6}, "Si 3p": {"electrons_per_atom": 0.9, "centre_eV": -4.23, "lower_mark_eV": -5.9, "upper_mark_eV": -2.0}, "O 2p": {"electrons_per_atom": 5.1, "centre_eV": -2.71, "lower_mark_eV": -5.9, "upper_mark_eV": -0.7}}, "shares_within_0.3_eV_of_the_valence_band_top_percent": {"O 2p": 78, "Bi 6s": 16, "Bi 6p": 3, "Si 3p": 1, "the rest": 2}, "shares_within_0.3_eV_of_the_conduction_band_bottom_percent": {"Bi 6p": 72, "O 2p": 11, "Bi 6s": 1, "Si 3p": 1, "the rest": 16}, "shares_of_the_highest_filled_state_percent": {"O 2p": 79, "Bi 6s": 16, "Bi 6p": 3, "the rest": 2}, "shares_of_the_lowest_empty_state_percent": {"Bi 6p": 71, "O 2p": 10, "Si 3p": 1, "the rest": 18}}, "structure": {"cell": {"a": 14.447, "b": 6.884, "c": 11.095, "beta": 121.52}, "sites": [["Bi", "8f", 0.0471, 0.2461, 0.4877], ["Bi", "8f", 0.1474, 0.109, 0.8406], ["Si", "8f", 0.1802, 0.4176, 0.3211], ["O", "8f", 0.0208, 0.0788, 0.9004], ["O", "8f", 0.0987, 0.5223, 0.1707], ["O", "8f", 0.1269, 0.2117, 0.3286], ["O", "8f", 0.1932, 0.4461, 0.9505], ["O", "8f", 0.1998, 0.1151, 0.6569]], "relaxed_in": "r²SCAN", "starting_structure": "a calculated one from the Alexandria database"}, "ground_state": {"method": "r²SCAN", "program": "our DFT code", "energy_above_hull_meV_per_atom": 49, "magnetic_order": "none"}, "notes_on_the_results": {"notes": ["The remaining notes are on the crystal's structure and ground state.", "The crystal's relaxation moved far from the starting structure.", "Another structure of this formula, one from the Materials Project in space group Cmc2_1, lies 38 meV per atom below the crystal.", "Without spin–orbit coupling, a wide gap in r²SCAN of an oxide of Bi is typically within about 10% of the measured edge of absorption."]}, "run_times": {"this_property": ["Our DFT code, r²SCAN single point with density of states (32 atoms, 4×4×4 k-mesh, 9×9×9 k-mesh for the density of states): 98 s on 16 vCPUs (AMD EPYC)."]}}